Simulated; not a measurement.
{"material": "amorphous SiO₂/largely crystalline HfO₂ with an oxide layer of 50% Ge and 50% In", "family": "dipole layers between amorphous silica and largely crystalline hafnia", "design": {"dopant": "In", "codopant": "Ge", "share": 50}, "added_cations_1e14_per_cm2": {"Ge": 3.63, "In": 3.63}, "method": "Learned potentials made this structure. NEP89 quenched the two films, and PET-MAD relaxed them, and then, with every mass set to 25 u, melted the middle of the stack at 5000 K, held it at 3200 K for 4.5 ps, cooled it to 1400 K in 9 ps and then to 100 K, and relaxed it. r²SCAN at 500 eV (PAW, Γ point, dipole correction) then relaxed it for up to 12 steps, towards 0.12 eV/Å. Atoms tagged 0 stayed where the potentials put them, and those tagged 2 moved as one body. The undoped stacks' and crystalline oxides' values were calculated beforehand in the DFT code, with the same PAW files. A threshold shift is the vacuum step of a blank, which is the same stack with a layer of HfO₂, less this stack's.", "check_against_measurements": "This method missed its check: for six elements, differences between mean shifts were 0.32 V off, where 0.25 was allowed and predicting no change gives 0.44. That supports a large change's direction, and not its size. The other quantities are unchecked. No measured shift was compared for Ge. No measured shift was compared for In.", "limits": "There is no silicon channel, gate metal or fixed charge, and the layer was put at the interface by hand. The potentials have no explicit long-range electrostatics. PET-MAD's energies favour large dipoles more than r²SCAN's do, so it probably exaggerates differences between layers. The slab's free faces can set its gap. The melt's height is fixed by an assumed volume for each oxide, which the added thickness mostly repeats.", "note": "This is one small glass. Its step scatters from glass to glass by 0.6 to 1.2 V, depending on the layer, so only the mean of many is a prediction. A state's shares are as the DFT code divides it among the atoms, and another division would give other shares.", "zero_of_the_shifts": "The blank only adds HfO₂ to HfO₂, which should shift nothing, yet its vacuum step lies 0.26 ± 0.05 V from that of the stack with no layer, for an unknown cause. So the zero of these shifts is unsure by about that much, and those from the blank were mostly more negative than the measured ones. This layer's mean shift is negative from the blank and positive from the stack with no layer, so the calculation doesn't show which way it moves a threshold.", "threshold_shift_of_all_cells_V": {"mean": -0.031, "standard_error": 0.067, "cells": 126, "mean_from_the_stack_with_no_layer": 0.234}, "r2SCAN": {"vacuum_step_hafnia_less_silica_eV": -2.191, "slab_gap_eV": 3.557, "highest_filled_state_shares": {"O": 0.95, "Si": 0.01, "Hf": 0.02, "In": 0.01, "Ge": 0.0}, "lowest_empty_state_shares": {"O": 0.58, "Si": 0.02, "Hf": 0.1, "In": 0.21, "Ge": 0.09}, "threshold_shift_V": 0.776, "largest_force_left_eV_per_angstrom": 0.116, "dopants": {"Ge": {"effective_coordination_number": 3.89, "oxygen_bond_angstrom": 1.752, "share_of_its_oxygens_on_Si": 0.14, "share_of_its_oxygens_on_Hf": 0.64}, "In": {"effective_coordination_number": 4.33, "oxygen_bond_angstrom": 2.09, "share_of_its_oxygens_on_Si": 0.32, "share_of_its_oxygens_on_Hf": 0.53}}, "Si_O_Si_bridges": 43, "oxygens_on_one_Si": 10, "O_O_bonds": 0}, "structure_from_the_learned_potentials": {"cell_angstrom": [10.5, 10.5, 29.0], "elements": "O O O O O Si Si O Si Si Si O Si Si O O O Si O Si Si O O Si Si Si O O O O O Si O O O O O O O O Si O O O Si O O O O O O O O Si O O O Si Si O Si Si Si O Si O Si O O O O O Hf O O O Hf O Hf O O O O O O O Hf O O O Hf Hf O O O O Hf O O O O O O Hf Hf O Hf O Hf O O Hf O O Hf Hf O O Hf O Hf O Hf O Hf O Hf O O Hf O Hf O O Hf O O O O O O O Hf Hf O In O O O Ge O O O Ge O O O In O O O In O In Ge Ge", "tags": "1010110000001111001011010011000100110011101000010101110010110100101101102112222212121122122122212121111111122221112221122112111222121212212112111111111111111111111111", "positions_angstrom": [[10.397, 7.782, 12.574], [6.463, 9.793, 5.192], [8.48, 3.536, 12.891], [7.145, 3.904, 5.573], [4.304, 5.882, 10.843], [9.42, 0.859, 8.984], [5.062, 9.721, 6.03], [4.737, 3.018, 6.116], [2.286, 0.317, 6.11], [1.471, 7.931, 7.379], [6.609, 5.971, 8.465], [3.157, 4.156, 7.846], [8.293, 7.571, 16.286], [8.874, 7.818, 13.172], [1.351, 8.248, 8.971], [0.43, 2.032, 13.313], [5.326, 6.929, 8.091], [5.747, 4.28, 6.308], [6.038, 5.006, 12.446], [3.699, 2.698, 7.306], [1.35, 9.63, 9.835], [1.988, 5.2, 10.322], [3.79, 0.089, 5.474], [2.938, 5.494, 11.624], [8.681, 3.822, 6.141], [6.807, 9.943, 8.459], [10.341, 10.258, 9.754], [2.372, 6.857, 12.304], [4.597, 8.189, 5.92], [6.177, 4.528, 7.859], [0.676, 4.201, 8.485], [3.463, 1.467, 9.678], [8.748, 3.639, 7.761], [8.982, 10.395, 5.253], [6.365, 4.274, 17.787], [6.792, 5.952, 10.054], [1.889, 9.407, 6.821], [8.011, 6.479, 7.744], [9.742, 2.27, 9.707], [7.79, 0.684, 8.951], [2.122, 4.104, 9.142], [4.516, 2.015, 8.525], [4.41, 1.266, 10.927], [9.978, 0.842, 7.469], [9.97, 1.032, 5.853], [5.452, 10.163, 7.569], [8.366, 7.775, 5.43], [2.399, 2.682, 9.894], [2.732, 6.909, 7.126], [1.686, 9.256, 11.361], [0.962, 0.732, 5.246], [3.835, 1.185, 13.475], [2.553, 0.145, 9.376], [1.488, 8.177, 12.54], [9.45, 2.54, 5.494], [2.49, 1.681, 6.983], [5.889, 7.63, 11.889], [7.912, 9.303, 5.771], [6.608, 9.033, 11.579], [6.578, 9.218, 9.928], [9.066, 6.73, 6.485], [5.807, 6.131, 11.324], [4.341, 6.862, 6.781], [4.889, 5.607, 5.876], [5.002, 1.073, 12.406], [9.337, 5.275, 5.803], [9.723, 3.753, 9.038], [5.769, 10.154, 12.362], [0.046, 7.358, 6.815], [8.975, 7.85, 14.817], [9.258, 4.833, 10.102], [7.828, 9.237, 7.405], [9.576, 9.414, 22.268], [6.924, 6.294, 19.637], [0.616, 5.097, 13.346], [0.189, 0.664, 21.989], [6.908, 7.663, 23.359], [5.756, 2.414, 23.798], [4.317, 2.412, 22.279], [2.948, 9.405, 23.741], [0.1, 2.098, 17.255], [0.504, 5.914, 23.804], [10.099, 10.16, 15.698], [5.757, 5.917, 23.798], [8.228, 6.419, 12.762], [0.821, 6.08, 16.379], [6.908, 4.164, 23.364], [2.947, 5.908, 23.752], [4.043, 9.234, 20.122], [0.19, 4.162, 21.992], [9.574, 2.414, 22.271], [5.224, 7.609, 19.616], [2.911, 0.662, 21.793], [5.437, 4.162, 21.982], [2.948, 2.404, 23.757], [3.553, 1.373, 17.746], [9.575, 5.914, 22.267], [8.327, 1.903, 15.033], [0.505, 2.411, 23.808], [5.492, 0.622, 19.128], [6.429, 4.025, 14.972], [8.946, 4.297, 18.001], [2.235, 8.911, 16.897], [2.062, 2.583, 17.052], [2.748, 7.061, 17.033], [6.821, 1.876, 16.988], [1.455, 10.005, 15.456], [5.438, 7.66, 21.973], [4.319, 5.91, 22.278], [2.914, 7.65, 21.793], [8.195, 2.418, 23.736], [8.471, 7.79, 19.606], [3.92, 2.537, 20.102], [1.199, 3.871, 18.736], [1.656, 7.659, 23.378], [1.655, 4.159, 23.384], [8.164, 4.164, 21.779], [7.45, 8.888, 16.687], [3.313, 0.562, 19.603], [8.164, 0.668, 21.779], [6.905, 0.664, 23.362], [1.346, 0.835, 19.258], [7.801, 3.552, 16.403], [8.196, 9.414, 23.729], [0.081, 5.548, 18.312], [9.348, 9.413, 20.213], [7.361, 0.502, 19.841], [2.912, 4.152, 21.8], [0.505, 9.412, 23.805], [4.321, 9.41, 22.27], [7.458, 6.181, 16.177], [1.657, 0.66, 23.38], [6.171, 2.171, 12.692], [0.192, 7.664, 21.984], [2.948, 4.466, 19.618], [5.757, 9.414, 23.792], [8.196, 5.918, 23.731], [9.669, 4.005, 15.312], [8.166, 7.662, 21.776], [6.812, 8.96, 19.652], [4.289, 5.867, 20.186], [5.435, 0.664, 21.977], [7.74, 4.406, 19.631], [5.311, 2.472, 18.266], [9.478, 2.465, 20.13], [8.278, 0.238, 16.351], [4.656, 7.238, 17.792], [3.689, 6.165, 15.583], [3.134, 4.224, 12.57], [0.695, 4.956, 15.038], [1.99, 3.845, 15.421], [1.879, 8.878, 13.923], [9.517, 5.917, 20.042], [6.706, 3.686, 13.261], [6.807, 2.628, 19.773], [1.962, 6.263, 18.778], [8.059, 9.004, 12.376], [5.476, 5.7, 16.346], [2.143, 1.343, 15.497], [8.758, 0.617, 18.404], [3.719, 3.911, 17.848], [2.431, 2.631, 13.626], [9.263, 7.279, 17.687], [9.611, 5.213, 11.976], [9.544, 2.652, 14.038], [10.268, 1.533, 18.874]]}, "structure_after_r2SCAN": {"cell_angstrom": [10.5, 10.5, 29.0], "elements": "O O O O O Si Si O Si Si Si O Si Si O O O Si O Si Si O O Si Si Si O O O O O Si O O O O O O O O Si O O O Si O O O O O O O O Si O O O Si Si O Si Si Si O Si O Si O O O O O Hf O O O Hf O Hf O O O O O O O Hf O O O Hf Hf O O O O Hf O O O O O O Hf Hf O Hf O Hf O O Hf O O Hf Hf O O Hf O Hf O Hf O Hf O Hf O O Hf O Hf O O Hf O O O O O O O Hf Hf O In O O O Ge O O O Ge O O O In O O O In O In Ge Ge", "tags": "1010110000001111001011010011000100110011101000010101110010110100101101102112222212121122122122212121111111122221112221122112111222121212212112111111111111111111111111", "positions_angstrom": [[10.376, 7.726, 12.474], [6.463, 9.793, 5.192], [8.507, 3.586, 12.821], [7.145, 3.904, 5.573], [4.299, 5.917, 10.808], [9.416, 0.867, 8.982], [5.062, 9.721, 6.03], [4.737, 3.018, 6.116], [2.286, 0.317, 6.11], [1.471, 7.931, 7.379], [6.609, 5.971, 8.465], [3.157, 4.156, 7.846], [8.329, 7.641, 16.244], [8.875, 7.817, 13.148], [1.346, 8.257, 8.971], [0.451, 2.065, 13.273], [5.326, 6.929, 8.091], [5.747, 4.28, 6.308], [6.028, 5.001, 12.386], [3.699, 2.698, 7.306], [1.341, 9.643, 9.827], [1.983, 5.204, 10.318], [3.79, 0.089, 5.474], [2.946, 5.517, 11.602], [8.681, 3.822, 6.141], [6.807, 9.943, 8.459], [10.331, 10.262, 9.754], [2.386, 6.881, 12.285], [4.597, 8.189, 5.92], [6.177, 4.528, 7.859], [0.676, 4.201, 8.485], [3.467, 1.473, 9.68], [8.748, 3.639, 7.761], [8.982, 10.395, 5.253], [6.4, 4.366, 17.743], [6.8, 5.998, 10.05], [1.889, 9.407, 6.821], [8.011, 6.479, 7.744], [9.744, 2.277, 9.706], [7.788, 0.685, 8.953], [2.122, 4.104, 9.139], [4.516, 2.015, 8.525], [4.424, 1.269, 10.924], [9.978, 0.842, 7.469], [9.97, 1.032, 5.853], [5.452, 10.163, 7.569], [8.366, 7.775, 5.43], [2.41, 2.693, 9.907], [2.732, 6.909, 7.126], [1.673, 9.276, 11.358], [0.962, 0.732, 5.246], [3.865, 1.22, 13.471], [2.547, 0.157, 9.38], [1.462, 8.171, 12.505], [9.45, 2.54, 5.494], [2.49, 1.681, 6.983], [5.884, 7.641, 11.907], [7.912, 9.303, 5.771], [6.604, 9.041, 11.572], [6.571, 9.218, 9.925], [9.066, 6.73, 6.485], [5.798, 6.157, 11.304], [4.341, 6.862, 6.781], [4.889, 5.607, 5.876], [5.032, 1.097, 12.397], [9.337, 5.275, 5.803], [9.721, 3.754, 9.03], [5.789, 10.174, 12.366], [0.046, 7.358, 6.815], [9.039, 7.901, 14.786], [9.224, 4.852, 10.062], [7.828, 9.237, 7.405], [9.574, 9.514, 22.218], [6.937, 6.397, 19.587], [0.636, 5.118, 13.293], [0.187, 0.764, 21.939], [6.905, 7.764, 23.309], [5.754, 2.514, 23.748], [4.315, 2.512, 22.229], [2.946, 9.506, 23.691], [0.11, 2.194, 17.208], [0.502, 6.014, 23.754], [10.084, 10.228, 15.73], [5.755, 6.017, 23.748], [8.231, 6.397, 12.815], [0.838, 6.147, 16.323], [6.906, 4.265, 23.314], [2.945, 6.009, 23.702], [4.067, 9.332, 20.08], [0.187, 4.262, 21.942], [9.571, 2.514, 22.221], [5.235, 7.705, 19.562], [2.909, 0.762, 21.743], [5.434, 4.262, 21.933], [2.946, 2.505, 23.707], [3.584, 1.458, 17.69], [9.573, 6.014, 22.217], [8.358, 1.987, 14.996], [0.502, 2.512, 23.758], [5.51, 0.714, 19.076], [6.468, 4.096, 14.922], [8.978, 4.379, 17.957], [2.211, 8.989, 16.868], [2.077, 2.652, 17.006], [2.758, 7.147, 16.964], [6.842, 1.965, 16.929], [1.422, 10.054, 15.412], [5.436, 7.76, 21.923], [4.317, 6.01, 22.228], [2.912, 7.75, 21.743], [8.193, 2.518, 23.686], [8.482, 7.894, 19.547], [3.934, 2.629, 20.055], [1.224, 3.955, 18.691], [1.654, 7.76, 23.328], [1.652, 4.259, 23.334], [8.162, 4.264, 21.729], [7.456, 8.939, 16.639], [3.338, 0.655, 19.542], [8.162, 0.768, 21.729], [6.903, 0.765, 23.312], [1.367, 0.931, 19.201], [7.852, 3.642, 16.339], [8.193, 9.515, 23.679], [0.105, 5.634, 18.27], [9.36, 9.506, 20.163], [7.376, 0.603, 19.793], [2.91, 4.252, 21.75], [0.503, 9.512, 23.756], [4.319, 9.51, 22.22], [7.489, 6.25, 16.146], [1.654, 0.76, 23.33], [6.209, 2.187, 12.682], [0.19, 7.765, 21.934], [2.97, 4.549, 19.557], [5.754, 9.514, 23.742], [8.194, 6.018, 23.681], [9.693, 4.079, 15.246], [8.164, 7.762, 21.727], [6.828, 9.059, 19.602], [4.291, 5.966, 20.141], [5.432, 0.764, 21.927], [7.748, 4.505, 19.563], [5.345, 2.552, 18.198], [9.501, 2.543, 20.084], [8.236, 0.315, 16.306], [4.656, 7.333, 17.75], [3.727, 6.286, 15.509], [3.163, 4.256, 12.556], [0.722, 5.017, 14.983], [2.013, 3.907, 15.382], [1.769, 8.849, 13.92], [9.531, 6.017, 19.992], [6.743, 3.719, 13.214], [6.829, 2.718, 19.721], [1.986, 6.343, 18.712], [8.063, 8.993, 12.35], [5.499, 5.782, 16.276], [2.13, 1.388, 15.47], [8.763, 0.7, 18.354], [3.752, 4.0, 17.795], [2.45, 2.66, 13.589], [9.297, 7.358, 17.634], [9.649, 5.304, 11.9], [9.563, 2.714, 13.971], [10.279, 1.609, 18.819]]}, "run_times": ["melt and quench of 2 cells with the learned potential PET-MAD, 64 runs (166 atoms): 2,093 to 8,731 s each on 4 vCPUs (AMD EPYC, Intel Xeon).", "r²SCAN relaxation, 128 runs (166 atoms): 123 to 1,197 s each on 16 vCPUs (AMD EPYC, Intel Xeon).", "HSE06 single point, 4 runs (166 atoms): 577 to 977 s each on 16 vCPUs (AMD EPYC, Intel Xeon)."]}